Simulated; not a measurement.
{"formula": "CaSc2S4", "space_group": "Pnma", "property": "point defect", "of": {"defect": "Sc on Ca's site"}, "method": {"name": "r²SCAN supercell at one k-point, searched from several starting structures in PBEsol, corrected for its size, and set against HSE06's band edges", "program": "VASP 6.6.1, with our DFT code for the band edges and the permittivity, and pydefect 0.10.1 for the correction"}, "notes": ["Charges from +1 to −1 were calculated, in a supercell of 84 atoms whose images lie 11.2 Å apart. There, at one mean-value k-point, away from Γ, VASP relaxed eleven defect structures with PBEsol, and then, with r²SCAN, the best at each charge that the defect held. A relaxation stops, often at its first step in the second functional, once it is predicted to gain under 4 meV more in the first or 8 meV in the second, and that gain is counted. One that runs out of steps may have up to 50 meV left. The size correction (after Kumagai and Oba) uses a static permittivity of 17.9 to 20.0 by axis.", "The remaining notes are on the crystal's structure and ground state.", "The gap in r²SCAN is typically 20 to 30% too narrow, by our tests."], "caution": "Some of these results are doubtful; see the notes after them.", "structure": {"cell": {"a": 11.541, "b": 3.735, "c": 13.491}, "sites": [["Ca", "4c", 0.2399, 0.25, 0.1668], ["Sc", "4c", 0.0574, 0.25, 0.3879], ["Sc", "4c", 0.0857, 0.25, 0.9033], ["S", "4c", 0.0916, 0.25, 0.5748], ["S", "4c", 0.298, 0.25, 0.831], ["S", "4c", 0.3747, 0.25, 0.533], ["S", "4c", 0.4668, 0.25, 0.285]], "relaxed_in": "r²SCAN", "starting_structure": "a measured one from the Crystallography Open Database"}, "values": {"host_band_gap_eV": 2.27, "stable_charges": [1, 0], "transition_levels": [{"charges": "+1/0", "above_valence_band_eV": 1.94, "below_conduction_band_eV": 0.33}], "formation_energy_with_fermi_level_at_valence_band_top_eV": {"+1": -0.96, "0": 0.97, "-1": 3.79}, "formation_energy_with_fermi_level_in_mid_gap_eV": 0.17, "growth_for_these_energies": {"favours_the_defect": "most", "chemical_potentials_from_elements_at_0_K_eV": {"Sc": -2.49, "Ca": -2.91}, "in_equilibrium_with": ["solid Sc₃S₄ (structure by analogy)"]}, "opposite_growth": {"chemical_potentials_from_elements_at_0_K_eV": {"Sc": -5.51, "Ca": -4.92}, "in_equilibrium_with": ["elemental S", "solid CaS from the Materials Project"], "adds_to_formation_energy_eV": 1.0}, "unpaired_electrons": {"+1": 0, "0": 1}, "capture_of_a_carrier": {"charge_before": 0, "captures": "hole", "zero_phonon_line_eV": 1.94, "relaxation_energy_eV": 0.22, "mean_phonon_energy_meV": null, "huang_rhys_factor": null, "classical_barrier_to_nonradiative_capture_eV": null, "emission_peak_if_radiative_eV": 1.72, "emission_width_at_300_K_eV": 0.25}}, "ground_state": {"method": "r²SCAN", "program": "our DFT code", "energy_above_hull_meV_per_atom": 0, "magnetic_order": "none"}, "notes_on_the_results": {"notes": ["Aligned by the mean electrostatic potential, HSE06's valence-band top lies 0.33 eV below r²SCAN's, and its conduction-band bottom 0.28 eV above r²SCAN's, whose gap is 1.66 eV with the supercell's settings. Unless it is said below, a deep level stays put while those edges move, so its depth changes by that edge's shift.", "At a charge of +1, it has 8 S at 2.73 to 3.26 Å, where Ca had 8 S at 2.91 to 3.22 Å. At a charge of 0, with one unpaired electron and 46% of the atoms' spin on one Sc, it has 8 S at 2.73 to 3.38 Å, where Ca had 8 S at 2.91 to 3.22 Å.", "At a charge of 0 the defect can capture a hole from the valence-band top, which frees 1.94 eV. The atoms then move, by 1.0 amu^½ Å in mass-weighted distance, and give 0.22 eV to phonons, so the emission peaks at 1.72 eV. Of that relaxation, 0.14 eV is the correction for the cell's size, mostly for the ions' polarisation beyond it. The motion and its forces are only those within the cell. They relax too little within the cell for the phonons' energy to be told from noise, but by a classical estimate the band is 0.25 eV wide at half its height at 300 K. As it came, that energy is 39 meV, for a Huang–Rhys factor of 5.6, which is only for information. The two states' parabolas cross 3.4 eV up, which is the classical barrier to capture without light. Any error in HSE06's gap passes into these energies. With so little relaxation the barrier can't be told from noise either. In our tests in GaN, this method's emission peaks were 0.15 to 0.9 eV too low.", "Where Sc has a partly filled d or f shell, its levels are less sure, since r²SCAN misplaces such a shell. At a charge of −1 the extra electrons spread widely from each of the search's usual starting structures that settled in PBEsol, whose conduction band lies too low. So four distorted starting structures were relaxed again at a k-point where that band lies 0.36 eV higher. None gave a settled structure with those electrons localised in the gap. A DX centre isn't ruled out.", "With the Fermi level less than 0.96 eV above the valence-band top its energy is below zero, so it would form until it had pushed the Fermi level back.", "At a charge of −1, where it isn't stable, the last carriers may be the band's own, which only so small a cell holds near the defect. Only the nearest neighbours are listed, so longer bonds may be left out."], "on_the_method": {"known_error": "This sort of defect wasn't checked systematically, but donors' levels deeper than 0.1 eV were 0.4 eV from measured ones on average, and anion vacancies' 0.6 eV; formation energies were 0.5 eV off for Schottky and Frenkel pairs, nearly all in halides, and a like calculation of neutral oxygen vacancies was 0.8 eV off."}}, "run_times": {"this_property": ["Our DFT code, r²SCAN single point (28 atoms, 20 k-points): 19 s on 4 vCPUs (Intel Xeon 6975P-C).", "Our DFT code, HSE06 single point with band energies (28 atoms, 24 k-points, bands at 2 k-points): 3.5 min on 32 vCPUs (AMD EPYC).", "Our DFT code, r²SCAN single point with band energies (28 atoms, 48 k-points, bands at 4 k-points): 11 s on 16 vCPUs (AMD EPYC).", "Our DFT code, r²SCAN DFPT Γ-point phonons, permittivity and Born charges with their ground state (28 atoms, 24 k-points, further k-points of its own for the field's response): 3.0 min on 16 vCPUs (AMD EPYC).", "pydefect, finite-size charge corrections, 20 runs: 2 to 5 s each on 4 vCPUs, summing to 53 s.", "Its runs, timed or not, include those on the perfect crystal, and any on an element, but not those behind its hull of competing phases."]}}